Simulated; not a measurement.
{"formula": "Cd2Zn2Te3Se", "space_group": "C2", "property": "effective masses", "method": {"name": "r²SCAN+rVV10 without spin–orbit coupling or phonons, as the bare bands' conductivity masses, averaged over each edge's carriers at 300 K", "program": "The DFT code and BoltzTraP2 26.3.1", "known_error": "In our tests against HSE06 with spin–orbit coupling, r²SCAN's mean masses were 8% off for the electrons of 12 semiconductors and 13% off for the holes of nine, which were mostly too light."}, "notes": ["A carrier's mass is the harmonic mean over directions.", "The distance to the next band is the least at one k-point, among the states within 0.1 eV of the edge.", "Spin–orbit coupling on its heavy atoms can change the masses markedly.", "The remaining notes are on the crystal's structure and ground state.", "The gap in r²SCAN+rVV10 is typically 20 to 30% too narrow, by our tests.", "With spin–orbit coupling a gap in r²SCAN+rVV10 is usually too narrow, so it needn't be nearer the real one than the gap without."], "structure": {"cell": {"a": 13.676, "b": 6.226, "c": 6.217, "beta": 116.58}, "sites": [["Cd", "4c", 0.1208, 0, 0.8605], ["Zn", "4c", 0.12, 0.4765, 0.3826], ["Te", "2a", 0, 0.7111, 0], ["Te", "4c", 0.2501, 0.2361, 0.275], ["Se", "2b", 0, 0.2626, 0.5]], "relaxed_in": "r²SCAN+rVV10", "starting_structure": "a calculated one from the Open Quantum Materials Database"}, "values": {"electron_mass_mₑ": 0.11, "electron_masses_by_direction_mₑ": {"at 31° from the normal to the ab plane": 0.11, "along b": 0.11, "at 31° from a": 0.11}, "electron_density_of_states_mass_mₑ": 0.11, "effective_density_of_conduction_states_at_300_K_per_cm3": 8.6e+17, "conduction_bottom_at": "Γ", "distance_to_the_next_conduction_band_eV": 1.37, "hole_mass_mₑ": 0.51, "hole_masses_by_direction_mₑ": {"at 20° from the normal to the ab plane": 0.3, "along b": 0.57, "at 20° from a": 1.4}, "hole_density_of_states_mass_mₑ": 0.78, "effective_density_of_valence_states_at_300_K_per_cm3": 1.7e+19, "valence_top_at": "Γ", "distance_to_the_next_valence_band_eV": 0.0}, "ground_state": {"method": "r²SCAN+rVV10", "program": "dft", "energy_above_hull_meV_per_atom": 23, "magnetic_order": "none"}, "run_times": {"this_property": ["r²SCAN+rVV10 single point with band energies (8 atoms, 36 k-points, bands at 65 k-points): 51 s on 4 vCPUs (Intel Xeon).", "r²SCAN+rVV10 single point with band energies, 5 runs (8 atoms, 36 k-points): from 13 s (bands at 78 k-points) to 39 s (bands at 320 k-points) on 16 vCPUs (AMD EPYC), summing to 2.5 min.", "BoltzTraP2, band interpolation and Boltzmann transport (8 atoms, 4 bands, 644 irreducible k-points): 26 s on 4 vCPUs (AMD EPYC).", "Together these used 46 vCPU-minutes."]}}